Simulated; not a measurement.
{"film": "amorphous In–Ga oxide (In:Ga = 2:1)", "defect": "an oxygen vacancy", "method": "Plane-wave PAW DFT in VASP 6.6.1, with the potentials In_d, Ga_d_GW, Zn, O and H, at 450 eV, in a periodic amorphous cell of about 72 metal atoms, made self-consistent at the one k-point (¼, ¼, ¼). Each run begins with a rough one in PBEsol, which in a charged cell gives a BRMIX warning, as it starts from neutral atoms. Every run is a single point at a structure that r²SCAN relaxed in our DFT code, in a cell that a learned potential had quenched. A defect's structure is a minimum from a search about one site. It needn't be the lowest there, nor its charge the stable one. The cell has one defect for about 100 O, and a uniform background cancels any charge. Its O are matched to the perfect film's by the least movement, which also names any vacant site, and a distance from the defect is from the nearest of that site and its H. r²SCAN and LAK are meta-GGAs, and HSE06 is a screened hybrid. A shift is a core electron's binding energy, as XPS sees it, less its element's mean in the perfect cell. An initial-state shift has no hole, and is that of the depth of r²SCAN's 1s level, for the metals too. A shift with the hole comes from the cost in total energy of taking an electron from one atom's O 1s, In 3d, Ga 2p or Zn 2p shell and out of the cell, while the valence electrons relax, without spin, and the atoms and the other core electrons are held. That cost less the 1s level's depth is set against its mean over eight O, or two atoms of that metal, drawn at random from the perfect cell, and the difference is added to the initial-state shift. A defect's cell is aligned with the perfect one on the levels of the half of the atoms that lie furthest from the defect. The atoms described are any hydroxyl's O, the nearest metal to any H on metal and, where electrons are trapped, the nearby metal or pair of metals whose spheres gain most s electrons in r²SCAN. Beside an H, those must also match the metals that hold the electrons in our DFT code. If that leaves no O or no metal, the most changed one is added, which is that within 4 Å whose 1s level the defect moves most, up or down. In, Ga and Zn count as bonded to O within 2.65, 2.35 and 2.5 Å, and to H within 2.45, 2.2 and 2.25, and H to O within 1.3.", "film's_making": "The film is modelled by 8 cubic, periodic and stoichiometric cells of 180 atoms, with no surface and no hydrogen of their own. A learned potential cooled each from a melt, at 10 K/ps from 1,900 to 700 K, at no pressure. r²SCAN relaxed the cells to zero pressure, though a cube keeps a shear stress of about 1 GPa, and aged them: it put a vacancy (neutral, and +2) or a proton at each O, or a hydride beside each metal atom, relaxed, undid that and relaxed again, and kept any form that was over 0.04 eV lower with no O–O or metal–metal bond. A wider search can still find lower ones. A sputtered or ALD film isn't made so, and its structure may differ.", "known_errors": "An initial-state shift can have the wrong sign beside a defect: in our first 450 or so defects, r²SCAN's hole added 0.4 to 1.0 eV at a hydroxyl, and took 0.3 to 1.0 eV from a metal with trapped electrons, 0.2 ± 0.1 from a hydride's metal and 0.1 ± 0.2 from an O beside a vacancy. Beside a charged defect that was alone, with no free carriers, the shifts would be roughly 0.2 eV higher for each positive charge and lower for each negative one, which can be 100% of them, and that isn't added. The few drawn atoms leave the zero of the shifts with a hole unsure by about 0.04 eV, or 8% of a shift of 0.5 eV. In five defects' cells, a cutoff of 600 eV or four k-points moved r²SCAN's shifts by at most 0.01 eV, or 2% of their mean size. Between gases, such shifts were within about 5% of those of PySCF with all electrons, though each metal had only two or three gases. No larger cell was tried, and no second code has repeated a film.", "lab_check": "Against hydroxyls' measured O 1s shifts in eight crystalline hydroxides and oxyhydroxides, r²SCAN's were 14% (0.16 eV) off on average, mostly too small, which passes our bar of 25%. LAK's and HSE06's were 12% off. In amorphous InGaZnO₄, ZnGa₂O₄ and ZnAl₂O₄, seven separations of O 1s from a metal's line, less the same in that metal's own oxide, were 92% (0.23 eV) off in r²SCAN, which misses that bar, though the sources themselves scatter by 0.1 to 0.3 eV. The shifts of metal–metal bonds in GaSe and InSe had the right sign and were 33% too small, but are too few for a test. No shift at a vacancy or a hydride was checked.", "series": "XPS shifts: oxygen vacancies in amorphous In–Ga oxide (In:Ga = 2:1)", "cell": {"name": "cell 7, site 147, from a later search", "atoms_with_no_defect": "In48 Ga24 O108", "side_Å": 13.21, "film's_density_g/cm³": 6.44}, "charge": "+2", "metals_about_the_vacant_site_in_the_perfect_film": "In2Ga", "atoms_within_4_Å_of_the_defect_or_described_below,_by_their_numbers_in_this_cell,_xyz_in_Å": "the vacant site: 0.00 0.00 0.00; O 141: -0.94 -1.02 -1.11; O 156: 0.81 1.42 -0.95; Ga 54: -1.12 0.79 -1.47; In 6: 0.77 -2.11 -0.54; In 25: 1.08 1.95 1.09; Ga 48: -0.38 -1.12 2.46; O 118: 0.89 0.27 2.59; O 109: -2.20 1.65 -0.23; O 130: 0.59 -2.34 1.51; O 174: -1.94 -0.27 2.11; In 37: 2.67 0.30 -1.41; O 144: 2.80 -1.36 0.10; O 96: 1.59 -1.42 -2.37; O 170: -0.72 2.37 2.08; Ga 49: -2.43 1.45 1.58; O 178: 3.00 1.21 0.89; O 124: -0.64 1.68 -3.06; Ga 51: 0.78 2.64 -2.50; In 4: 2.96 -0.46 2.29; O 129: -2.83 0.39 -2.47; In 42: -2.72 -1.76 -2.21", "atoms": [{"line": "O 1s of atom 156", "is": "the most changed O within 4 Å", "neighbours_(and_how_many_O_each_metal_has)": "Ga at 1.97 Å (4 O), Ga at 2.10 Å (5 O), In at 2.12 Å (6 O), In at 2.23 Å (7 O)", "from_the_defect_Å": 1.89, "in_the_perfect_film": "Ga at 1.82 Å (4 O), In at 2.06 Å (6 O), In at 2.06 Å (6 O)", "moved_from_there_Å": 0.99, "initial-state_shift_in_r²SCAN_eV": 0.74, "of_which_the_change_from_the_perfect_film_eV": 1.1, "shift_with_the_hole_eV": {"r²SCAN": 0.74, "LAK": 0.77, "HSE06": 0.75}}, {"line": "Ga 2p of atom 51", "is": "the most changed metal within 4 Å", "neighbours": "O at 1.81, 1.86, 1.92 and 1.97 Å; nearest metal Ga at 2.85 Å", "from_the_defect_Å": 3.72, "in_the_perfect_film": "O at 1.82, 1.82, 1.84 and 1.92 Å; nearest metal In at 3.14 Å", "moved_from_there_Å": 0.24, "initial-state_shift_in_r²SCAN_eV": 0.41, "of_which_the_change_from_the_perfect_film_eV": 0.59, "shift_with_the_hole_eV": {"r²SCAN": 0.39, "LAK": 0.41, "HSE06": 0.42}}], "other_atoms_within_4_Å": {"columns": "the atom (and its neighbours), its distance from the defect in Å, its initial-state shift in r²SCAN, and the change in that from the perfect film, in eV", "rows": ["O 141 (In2Ga, was In3Ga) 1.78 -0.33 -0.30", "Ga 54 (5 O) 2.01 -0.41 -0.09", "In 6 (5 O, was 6 O) 2.31 -0.06 0.10", "In 25 (6 O) 2.48 0.14 0.45", "Ga 48 (4 O) 2.73 0.07 0.02", "O 118 (In3Ga) 2.75 0.46 0.28", "O 109 (InGa2) 2.76 -0.39 0.07", "O 130 (In2Ga) 2.85 -0.08 0.14", "O 174 (InGa2) 2.88 0.04 -0.04", "In 37 (7 O, was 6 O) 3.04 0.64 0.14", "O 144 (In3Ga) 3.11 0.59 -0.04", "O 96 (In4) 3.19 0.12 -0.07", "O 170 (In3Ga) 3.24 0.14 0.15", "Ga 49 (5 O, was 4 O) 3.25 -0.61 -0.05", "O 178 (In4, was In3) 3.35 0.10 0.50", "O 124 (InGa2) 3.55 -0.26 -0.16", "In 4 (6 O) 3.77 0.14 0.14", "O 129 (In3Ga) 3.78 -0.40 -0.01", "In 42 (6 O, was 5 O) 3.92 -0.03 -0.25"]}, "initial-state_shifts_in_r²SCAN_of_the_cell's_107_O": {"mean_change_from_the_perfect_film_of_the_12_within_4_Å_eV": 0.13, "greatest_eV": {"here": 0.93, "at_the_same_sites_in_the_perfect_film": 0.89}, "number_over_+0.8_eV": {"here": 1, "at_the_same_sites_in_the_perfect_film": 3}}, "rough_addition_to_the_shifts_beside_the_defect_if_it_were_alone,_with_no_background_or_free_carriers,_as_a_point_charge_in_the_film's_calculated_static_permittivity_eV": 0.34, "mean_seconds_for_one_hole_on_16_vCPUs,_with_the_last_two_starting_from_r²SCAN's_orbitals": {"the start in PBEsol": 228, "r²SCAN": 346, "LAK": 496, "HSE06": 2208}, "run_times": ["r²SCAN ground state, with core levels and field gradients, in VASP, 2 runs (179 to 180 atoms): 581 to 745 s each on 16 vCPUs (AMD EPYC).", "single points with a core hole in r²SCAN, then LAK, then HSE06, in VASP, 2 runs (179 atoms): 3,148 to 3,410 s each on 16 vCPUs (AMD EPYC).", "LAK ground state, with core levels and field gradients, in VASP (179 atoms): 785 s on 16 vCPUs (AMD EPYC).", "HSE06 ground state, with core levels and field gradients, in VASP (179 atoms): 3,509 s on 16 vCPUs (AMD EPYC)."]}